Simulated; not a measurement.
{"formula": "Rb5Li6B11O22", "space_group": "C2", "property": "formation and cohesive energy", "units": {"formation energy": "eV per atom", "cohesive energy": "eV per atom"}, "notes": ["The measured volume is a single paper's, mostly at room temperature, and other papers' can differ from it by 1 or 2%.", "These energies are for 0 K, without zero-point motion, and without spin–orbit coupling unless their method names it.", "The starting structure is a measured one from the Crystallography Open Database, with 44 atoms in the primitive cell.", "A method without structure_from relaxed the crystal itself. Its time sums all of its runs on this crystal, with any search of magnetic orders. A method with structure_from starts from that ground state, whose runs its time leaves out, and so does one with relaxed_again_from, which then relaxes the crystal by its own method. Runs on elements and free atoms, which many crystals share, are mostly left out too. Machines differ, so like runs' times can differ severalfold. K-points are counted before symmetry."], "calculated": {"the local density approximation": [{"method": "LDA", "program": "our DFT code", "notes": ["Its PAW files were made for PBE, and in tests two programs' LDA formation energies typically differed by 0.01 eV per atom, and by 0.02 in oxides."], "values": {"formation energy": -2.611}, "volume_above_measured_percent": -5.1, "vCPU_hours": 0.36, "longest_run": "Our DFT code, LDA single point with band energies (44 atoms, 24 k-points, bands at 51 k-points): 23 s on 16 vCPUs (AMD EPYC)"}], "GGAs": [{"method": "BLYP", "program": "our DFT code", "values": {"formation energy": -2.463}, "volume_above_measured_percent": 7.0, "vCPU_hours": 0.87, "longest_run": "Our DFT code, BLYP single point with band energies (44 atoms, 24 k-points, bands at 53 k-points): 1.8 min on 16 vCPUs (Intel Xeon)"}, {"method": "PBE", "program": "VASP 6.6.1", "values": {"formation energy": -2.337}, "volume_above_measured_percent": 4.5}, {"method": "PBE", "program": "our DFT code", "values": {"formation energy": -2.337}, "volume_above_measured_percent": 4.5, "vCPU_hours": 0.39, "longest_run": "Our DFT code, PBE single point with band energies (44 atoms, 24 k-points, bands at 53 k-points): 20 s on 16 vCPUs (AMD EPYC)"}, {"method": "PBEsol", "program": "our DFT code", "values": {"formation energy": -2.388}, "volume_above_measured_percent": 0.5, "vCPU_hours": 0.45, "longest_run": "Our DFT code, PBEsol single point with band energies (44 atoms, 24 k-points, bands at 53 k-points): 31 s on 16 vCPUs (Intel Xeon)"}, {"method": "PBEsol", "program": "VASP 6.6.1", "values": {"formation energy": -2.389}, "volume_above_measured_percent": 0.7}, {"method": "revPBE", "program": "our DFT code", "values": {"formation energy": -2.225}, "volume_above_measured_percent": 8.9, "vCPU_hours": 0.45, "longest_run": "Our DFT code, revPBE single point with band energies (44 atoms, 24 k-points, bands at 53 k-points): 25 s on 16 vCPUs (AMD EPYC)"}, {"method": "RPBE", "program": "our DFT code", "values": {"formation energy": -2.22}, "volume_above_measured_percent": 9.8, "vCPU_hours": 0.43, "longest_run": "Our DFT code, RPBE single point with band energies (44 atoms, 24 k-points, bands at 53 k-points): 28 s on 16 vCPUs (AMD EPYC)"}], "GGAs with dispersion forces": [{"method": "BEEF-vdW", "program": "VASP 6.6.1", "values": {"formation energy": -2.355}, "volume_above_measured_percent": 5.2}, {"method": "optB86b-vdW", "program": "VASP 6.6.1", "values": {"formation energy": -2.459}, "volume_above_measured_percent": 0.5}, {"method": "optB88-vdW", "program": "VASP 6.6.1", "values": {"formation energy": -2.538}, "volume_above_measured_percent": 0.7}, {"method": "PBE+D3", "program": "our DFT code", "values": {"formation energy": -2.381}, "volume_above_measured_percent": 0.8, "vCPU_hours": 0.42, "longest_run": "Our DFT code, PBE+D3 relaxation (44 atoms, 24 k-points, 7 steps): 22 s on 16 vCPUs (AMD EPYC)"}, {"method": "rev-vdW-DF2", "program": "VASP 6.6.1", "values": {"formation energy": -2.453}, "volume_above_measured_percent": 0.9}, {"method": "revPBE+D3", "program": "our DFT code", "values": {"formation energy": -2.305}, "volume_above_measured_percent": 1.9, "vCPU_hours": 0.54, "longest_run": "Our DFT code, revPBE+D3 single point (44 atoms, 72 k-points): 34 s on 16 vCPUs (Intel Xeon)"}, {"method": "rVV10", "program": "VASP 6.6.1", "values": {"formation energy": -2.461}, "volume_above_measured_percent": 1.2}, {"method": "vdW-DF-cx", "program": "VASP 6.6.1", "values": {"formation energy": -2.405}, "volume_above_measured_percent": 1.4}, {"method": "vdW-DF2", "program": "VASP 6.6.1", "values": {"formation energy": -2.574}, "volume_above_measured_percent": 4.8}, {"method": "vdW-DF3-opt2", "program": "VASP 6.6.1", "values": {"formation energy": -2.479}, "volume_above_measured_percent": -0.1}], "meta-GGAs": [{"method": "LAK", "program": "VASP 6.6.1", "values": {"formation energy": -2.492}, "volume_above_measured_percent": 0.1}, {"method": "MS2", "program": "VASP 6.6.1", "values": {"formation energy": -2.383}, "volume_above_measured_percent": 0.2}, {"method": "r²SCAN", "program": "our DFT code", "values": {"formation energy": -2.505, "cohesive energy": 5.77}, "volume_above_measured_percent": 0.3, "vCPU_hours": 0.96, "longest_run": "Our DFT code, r²SCAN single point with band energies (44 atoms, 24 k-points, bands at 53 k-points): 1.9 min on 16 vCPUs (AMD EPYC)"}, {"method": "r²SCAN", "program": "VASP 6.6.1", "values": {"formation energy": -2.501, "cohesive energy": 5.74}, "volume_above_measured_percent": 0.5}, {"method": "r²SCAN", "program": "ABINIT 10.8.3", "notes": ["With this program's PAW files, the formation energies of some oxides, nitrides and fluorides lay 0.04 to 0.07 eV per atom from another program's in tests."], "values": {"formation energy": -2.494}, "volume_above_measured_percent": 0.8}, {"method": "r²SCAN+D3", "program": "our DFT code", "values": {"formation energy": -2.528}, "volume_above_measured_percent": -1.5, "vCPU_hours": 0.7, "longest_run": "Our DFT code, r²SCAN+D3 single point with band energies (44 atoms, 24 k-points, bands at 51 k-points): 62 s on 16 vCPUs (Intel Xeon)"}, {"method": "r²SCAN+D4", "program": "our DFT code", "values": {"formation energy": -2.52}, "volume_above_measured_percent": -0.9, "vCPU_hours": 0.7, "longest_run": "Our DFT code, r²SCAN+D4 relaxation (44 atoms, 24 k-points, 6 steps): 65 s on 16 vCPUs (Intel Xeon)"}, {"method": "r²SCAN+rVV10", "program": "our DFT code", "values": {"formation energy": -2.534, "cohesive energy": 5.85}, "volume_above_measured_percent": -1.6, "vCPU_hours": 0.45, "longest_run": "Our DFT code, r²SCAN+rVV10 single point with band energies (44 atoms, 24 k-points, bands at 51 k-points): 27 s on 16 vCPUs (AMD EPYC)"}], "hybrid functionals": [{"method": "B3LYP", "program": "our DFT code", "values": {"formation energy": -2.566}, "volume_above_measured_percent": 3.5, "vCPU_hours": 1.6, "longest_run": "Our DFT code, B3LYP single point with band energies (44 atoms, 15 k-points, bands at 1 k-point): 2.1 min on 16 vCPUs (Intel Xeon)"}, {"method": "HSE06", "program": "our DFT code", "values": {"formation energy": -2.424}, "volume_above_measured_percent": 1.5, "vCPU_hours": 1.5, "longest_run": "Our DFT code, HSE06 single point with band energies (44 atoms, 15 k-points, bands at 1 k-point): 2.2 min on 16 vCPUs (AMD EPYC)"}, {"method": "HSE06", "program": "VASP 6.6.1", "values": {"formation energy": -2.426}, "volume_above_measured_percent": 1.5}, {"method": "HSE06+D3", "program": "our DFT code", "values": {"formation energy": -2.48}, "volume_above_measured_percent": -2.7, "vCPU_hours": 1.3, "longest_run": "Our DFT code, HSE06 single point with band energies (44 atoms, 15 k-points, bands at 1 k-point): 96 s on 16 vCPUs (Intel Xeon)"}, {"method": "HSEsol", "program": "our DFT code", "values": {"formation energy": -2.478}, "volume_above_measured_percent": -1.4, "vCPU_hours": 5.8, "longest_run": "Our DFT code, HSEsol relaxation (44 atoms, 9 k-points, 10 steps): 11 min on 16 vCPUs (AMD EPYC)"}, {"method": "PBE0", "program": "our DFT code", "values": {"formation energy": -2.429}, "volume_above_measured_percent": 1.4, "vCPU_hours": 1.9, "longest_run": "Our DFT code, PBE0 relaxation (44 atoms, 9 k-points, 7 steps): 2.4 min on 16 vCPUs (Intel Xeon)"}, {"method": "r²SCAN0", "program": "our DFT code", "values": {"formation energy": -2.546}, "volume_above_measured_percent": -1.2, "vCPU_hours": 1.9, "longest_run": "Our DFT code, r²SCAN0 single point with band energies (44 atoms, 15 k-points, bands at 1 k-point): 3.3 min on 16 vCPUs (Intel Xeon)"}, {"method": "r²SCANh", "program": "our DFT code", "values": {"formation energy": -2.522}, "volume_above_measured_percent": -0.3, "vCPU_hours": 1.0, "longest_run": "Our DFT code, r²SCANh single point with band energies (44 atoms, 15 k-points, bands at 1 k-point): 40 s on 16 vCPUs (AMD EPYC)"}]}, "without_a_value": [{"methods": ["SCAN in VASP"], "why": "Our set-up doesn't run it."}, {"methods": ["AM05 in VASP"], "why": "It ran, and gave no value of this that we count. Its report says: Elemental O couldn't be calculated in AM05, so there is no formation energy."}, {"methods": ["revTPSS in VASP"], "why": "Our set-up doesn't run it."}, {"methods": ["r²SCAN-L in VASP"], "why": "Our set-up doesn't run it."}, {"methods": ["OFR2 in VASP"], "why": "Our set-up doesn't run it."}]}